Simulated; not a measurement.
{"step": "PO* → O* + P*", "face": "θ-CuAl₂(001)", "about": "Part of a survey of atoms and small clusters of C, B, Si and P, some with N or O, which a precursor or co-reactant might leave in the thermal atomic layer deposition of CuAl2 on itself. The slab was cut from the crystal at rev-vdW-DF2's lattice (a = 6.044, c = 4.870 Å), and is 7.1 Å thick, with its lowest 55% of atoms held and Al outermost. In rev-vdW-DF2 it had the lowest surface energy of 29 endings of 9 low-index faces that aren't polar, each in its smallest cell, at chemical potentials midway between those of the film's equilibria with its two neighbouring solids. In rev-vdW-DF2's tests of this slab with Cl, CO and an adatom, a finer k-mesh than the energies' moved an energy of adsorption by up to 0.07 eV (5.8%), a wider cell (where the site was the same) by 0.02 eV (1.8%), and more held layers by 0.10 eV (8.0%), where the percentages are of those energies' mean size. The film is taken to be this form of the crystal, though it may grow in another, or be amorphous.", "method": "Plane-wave PAW DFT in our DFT code. rev-vdW-DF2 made the structures and vibrations, from starts that learned potentials proposed, and r²SCAN+rVV10, optB88-vdW and RPBE are single points on those structures. optB88-vdW is close kin to rev-vdW-DF2, so their agreement shows little, and RPBE has no dispersion, so it binds large fragments too weakly. A star marks what is adsorbed. Each fragment is alone in its cell on a clean face, where a film that grows is crowded and rough. Energies are electronic, with no zero-point energy unless they say so. The slab is Al64Cu24, with its lowest 48 atoms held, in a cell of 1.46 nm² by 22.5 Å, with a dipole correction. Its k-mesh is 3×3 for structures and 3×3 for energies, which are extrapolated from a Gaussian smearing of 0.2 eV. Each energy had a search for lower electronic states. rev-vdW-DF2's also tested for a magnet, and the other methods have spin only where it found one. Wavenumbers are with the slab held still, so by the reduced mass the stretch of a bond to one of its atoms is too low, by up to about half where that atom is much the lighter. Reactants and products are each at their lowest found, and apart, from runs that aren't among those timed here. Atoms count as bonded within 1.22 times the sum of their covalent radii plus 0.1 Å, and hollows of different stacking aren't told apart.", "search": "The learned potential PET-MAD began 18 scans and 40 guesses with the bonds half made, and refined the lowest, which it also tried at 24 other places. Another learned potential climbed from 32 copies of the lowest tops. DFT tried 2 of the lowest paths, and a lower one may exist. Moves between sites and conformers are taken to be faster than the step. One calculator jumped between all these structures, which is the likely cause of any warning on its trajectory's energy.", "known_errors": ["Against 15 barriers of small molecules on Ru, Rh, Ir and NiAl, derived from measurements (three are those of functionals that match molecular beams, one of them RPBE), the mean absolute error was 0.41 eV (46% of the mean size) in rev-vdW-DF2, 0.50 (55%) in r²SCAN+rVV10, 0.35 (39%) in optB88-vdW and 0.16 (18%) in RPBE. On average rev-vdW-DF2 put the 7 from the gas 0.56 eV (77%) too low, the 5 splittings on the surface 0.29 eV (31%) too low and the 3 recombinations 0.28 eV (22%) too high. In rev-vdW-DF2, 29 differences between them of over 0.2 eV (0.87 on average) were 58% off, and 86% had the right sign. So rev-vdW-DF2 missed our pass mark (0.2 eV and 25%, with differences under 50% off and 85% right in sign). RPBE met it. Trends between faces are barely tested. No measured case had a halogen, a precursor or a large ligand, or was on Mo or a silicide.", "No measured case had B, Si, P, a bare cluster or a C–C scission, and the error in an energy of formation grows with each atom.", "A random 162 steps were searched again on PET-MAD alone, about three times as hard and from another seed. In rev-vdW-DF2 its top was over 0.1 eV lower (about 14% of a typical barrier) in 24, and that much higher in 11. Only 10 of the lower ones were converged saddles that lead to the products, and those were at most 0.5 eV lower.", "As a test of the program alone, VASP made r²SCAN+rVV10 single points on the same structures for 1099 steps of smaller fragments without spin. Its barriers differed from our DFT code's by a mean 0.004 eV (0.6% of their mean size), and by at most 0.03."], "outcome": "The top is a saddle that was converged on DFT's forces, with a negative curvature along its mode. DFT relaxations from its two sides gave the structures before and after it. Those could stop at 0.05 eV/Å, so either may be a shelf and no true minimum.", "top_above_the_reactants_eV": {"rev-vdW-DF2": 0.46, "r²SCAN+rVV10": 0.62, "optB88-vdW": 0.39, "RPBE": 0.49, "range": "0.23 eV, 47% of their mean size (0.23 eV without RPBE)"}, "reaction_energy_eV": {"rev-vdW-DF2": -1.72, "r²SCAN+rVV10": -1.88, "optB88-vdW": -1.79, "RPBE": -1.7, "range": "0.18 eV, 10% of their mean size (0.16 eV without RPBE)", "signs": "agree"}, "rates": {"about": "By transition-state theory, at kT/h over the highest in free energy of the top and the two sides, with no tunnelling, diffusion or count of equivalent paths. Where two fragments meet, a constant is per site, and is to be multiplied by both coverages. The adsorbate's atoms vibrate harmonically on a rigid slab, with imaginary modes and those under 50 cm⁻¹ raised to that, which understates the entropy of what is loosely bound.", "°C": [200, 300, 400], "forward": {"rev-vdW-DF2_zero_point_change_to_the_top_eV": -0.04, "rev-vdW-DF2_prefactor_over_the_top_at_300_°C_per_s": "8.0e+12", "log10_rate_constant_per_s": {"rev-vdW-DF2": [8.4, 9.2, 9.8], "r²SCAN+rVV10": [6.7, 7.8, 8.6], "optB88-vdW": [9.1, 9.8, 10.3], "RPBE": [8.1, 8.9, 9.6], "range": [2.4, 2.0, 1.7], "range_without_RPBE": [2.4, 2.0, 1.7]}}, "backward": {"rev-vdW-DF2_zero_point_change_to_the_top_eV": -0.03, "rev-vdW-DF2_prefactor_over_the_top_at_300_°C_per_s": "1.2e+13", "log10_rate_constant_per_s": {"rev-vdW-DF2": [-9.9, -5.8, -3.0], "r²SCAN+rVV10": [-13.2, -8.6, -5.3], "optB88-vdW": [-9.9, -5.8, -3.0], "RPBE": [-10.0, -5.9, -3.1], "range": [3.3, 2.8, 2.3], "range_without_RPBE": [3.3, 2.8, 2.3]}}}, "in_rev-vdW-DF2": {"apart": {"PO*": "O to 1 Al; P to 3 Al", "O*": "O to 3 Al", "P*": "P to 3 Al"}, "along_the_path": {"before": {"eV_against_the_top_on_the_structures_mesh": -0.24, "parting_O1–P2_Å": 1.81, "bonded": "O to 2 Al; P to 3 Al"}, "top": {"eV_against_the_top_on_the_structures_mesh": 0.0, "parting_O1–P2_Å": 2.2, "bonded": "O to 2 Al; P to 3 Al"}, "after": {"eV_against_the_top_on_the_structures_mesh": -1.05, "parting_O1–P2_Å": 3.29, "bonded": "O to 2 Al and 1 Cu; P to 3 Al"}}, "at_the_top": {"bonds_to_the_slab_Å": {"O1–Al(s)": [1.79, 1.83], "P2–Al(s)": [2.34, 2.41, 2.75]}, "own_bonds_Å": {"O1–P2": 2.2}, "bader_charge_e": -2.66, "bader_charges_e": {"O1": -1.54, "P2": -1.12}, "work_function_eV": {"clean": 4.06, "with_it": 4.39}, "largest_move_of_a_slab_atom_Å": 0.69, "wavenumbers_cm-1": "238i 120 225 280 373 492", "structure_Å": "O1 0.00 0.00 1.38; P2 2.07 -0.47 1.97; Al(s) -0.56 1.42 0.36; Al(s) 0.15 -1.37 0.23; Al(s) 2.72 1.03 0.30; Al(s) 3.06 -1.98 0.38"}}, "doubts": ["Some of these results are doubtful; see the notes after them."], "notes_on_the_results": {"doubts": ["The top moves distant atoms of the slab by up to 0.41 Å, so its energy may include a change of the face itself."]}, "run_times": ["a search for a fragment's poses with the learned potential PET-MAD (90 atoms): 149 s on 16 vCPUs (Intel Xeon).", "a search for a step's saddles with the learned potential PET-MAD (90 atoms): 425 s on 16 vCPUs (AMD EPYC).", "rev-vdW-DF2 search for a saddle and its ends in our DFT code, with the learned potential PET-MAD choosing the steps (90 atoms): 727 s on 16 vCPUs (AMD EPYC).", "rev-vdW-DF2 relaxation of a slab in our DFT code (88 atoms): 45 s on 16 vCPUs (AMD EPYC).", "rev-vdW-DF2 single point on a slab in our DFT code, with a search for lower electronic states, 3 runs (88 to 90 atoms): 23 to 258 s each on 16 vCPUs (AMD EPYC).", "r²SCAN+rVV10 single point on a slab in our DFT code, with a search for lower electronic states, 2 runs (88 to 90 atoms): 96 to 143 s each on 16 vCPUs (AMD EPYC).", "optB88-vdW single point on a slab in our DFT code, with a search for lower electronic states, 2 runs (88 to 90 atoms): 29 to 32 s each on 16 vCPUs (AMD EPYC).", "RPBE single point on a slab in our DFT code, with a search for lower electronic states, 2 runs (88 to 90 atoms): 28 to 63 s each on 16 vCPUs (AMD EPYC, Intel Xeon).", "searches for saddles and their ends with a learned potential, and not DFT (90 atoms): 14 s on one shared H100.", "rev-vdW-DF2 force constants of an adsorbate by finite differences in our DFT code (90 atoms): 228 s on 16 vCPUs (AMD EPYC)."]}